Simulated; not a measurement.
{"formula": "YAuOSe", "space_group": "P2_1", "property": "spin–orbit splittings at the band edges", "method": {"name": "r²SCAN with spin–orbit coupling", "program": "dft", "known_error": "In our tests on 11 semiconductors with no atom heavier than tellurium, r²SCAN's split-off energies were typically 5% under the measured ones (in Carrier and Wei, arXiv:cond-mat/0403409), while its gaps are usually too narrow, and its spin splittings have had only one test against measurement (Sakano et al., arXiv:1205.3005)."}, "notes": ["The bands, and so the gap, were made self-consistent with spin–orbit coupling, with no atom moved.", "Coordinates of k are in the reciprocal axes of the conventional cell.", "The remaining notes are on the crystal's structure and ground state.", "In our tests on compounds of Rh, Ir, Pd, Pt or Au with oxygen or a halogen, the gap in r²SCAN was typically 30 to 50% narrower than HSE06's, which may itself be too wide.", "With spin–orbit coupling a gap in r²SCAN is usually too narrow, so it needn't be nearer the real one than the gap without."], "structure": {"cell": {"a": 5.708, "b": 5.704, "c": 11.06, "beta": 95.07}, "sites": [["Y", "2a", 0.0143, -0.0029, 0.0936], ["Y", "2a", 0.4845, 0, 0.9063], ["Au", "2a", 0.007, 0.0523, 0.7247], ["Au", "2a", 0.3221, 0.308, 0.5083], ["O", "2a", 0.2498, 0.2464, 0.004], ["O", "2a", 0.2503, 0.747, 0.9993], ["Se", "2a", 0.2959, 0.2563, 0.2912], ["Se", "2a", 0.3122, 0.351, 0.7252]], "relaxed_in": "r²SCAN", "starting_structure": "a calculated one from the Open Quantum Materials Database"}, "values": {"r²SCAN_gap_without_the_coupling_eV": 2.15, "r²SCAN_gap_with_the_coupling_eV": 2.05, "valence_top_at": "near k = (0.5, 0.48, 0)", "conduction_bottom_at": "near k = (0.04, 0, 0.42)", "valence_spin_splitting_meV": 11, "valence_spin_splitting_coefficient_α_eV_Å": 0.33, "conduction_spin_splitting_meV": 40, "conduction_spin_splitting_coefficient_α_eV_Å": 0.49}, "ground_state": {"method": "r²SCAN", "program": "dft", "energy_above_hull_meV_per_atom": 86, "magnetic_order": "none"}, "notes_on_the_results": {"notes": ["Without the coupling, neither edge is a threefold level that lies clear of the other bands, so no split-off energy is given.", "Spins at the valence edge: the band's two branches lie 11 meV apart. The edge lies 0.023 Å⁻¹ from the zone-boundary point k = (0.5, 0.5, 0), where time reversal makes them meet, and 4.6 meV higher than the band there. Near that point they part by 2αk, with a linear coefficient α of 0.33 eV Å along [0 1 0] and next to nothing across it. The spins keep mostly to one axis, along [0 1 0]. Their component along it makes up 100% of their squared length, with each direction of k weighted by its splitting squared. Rashba's pattern makes up 0% of the spins' squared length, with the same weights.", "Spins at the conduction edge: the band's two branches lie 40 meV apart. The edge lies 0.063 Å⁻¹ from the zone-boundary point k = (0, 0, 0.5), where time reversal makes them meet, and 11 meV lower than the band there. Near that point they part by 2αk, with a linear coefficient α of 0.49 eV Å along [1 0 0], 0.29 along [0 1 0], and 0.08 at right angles to both. The edge's offset is partly in a direction with less splitting, and parts the levels only as 0.048 Å⁻¹ would at the largest α. The spins turn the opposite way to k as k goes round the point, in Dresselhaus's pattern. Their component along any one axis makes up at most 85% of their squared length, with each direction of k weighted by its splitting squared. But the spin–orbit field that splits the branches keeps less to one axis than the spins do, since they follow it more fully along some axes than along others. The field's share, which is the largest α² over the sum of α² along α's three principal axes, is 72%, and counts as the overall share. Rashba's pattern makes up 0% of the spins' squared length, with the same weights."]}, "run_times": {"this_property": ["r²SCAN+SOC single point with band energies (16 atoms, 24 k-points, with a search for the band edges over many further k-points): 1.8 min on 16 vCPUs (AMD EPYC)."]}}